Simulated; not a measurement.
{"material": "AlN with Sb on 16.7% of the cation sites, stress-free", "wanted": "its permittivity, stiffness and piezoelectric constants", "series": ["AlN with 8 X on cation sites, in a cell of 48 formula units, stress-free: the element X changes", "AlN with n Sb on cation sites, in a cell of 48 formula units, stress-free: the number n changes"], "method": "Plane-wave PAW DFT in our DFT code, at 0 K, in a neutral periodic cell of 48 formula units, Al40Sb8N48, with a smooth cutoff centred at 570 eV (510 in HSE06). Structures were searched with the learned potential PET-MAD, and relaxed on the forces of r²SCAN+rVV10. The cations are in one fixed quasi-random arrangement. The cell's a and c are relaxed, and it keeps its hexagonal shape. Values in r²SCAN, PBEsol, LDA and HSE06 are each relaxed again in that functional, on its own lattice. Gaps are between the last filled and the first empty level on four k-points that include Γ, after a search for lower electronic states. Optical permittivities and Born charges are by perturbation theory, on k-points that our DFT code refines. The ions' harmonic response, the stiffness and the Berry phases are by finite differences on the k-point (¼, ¼, ¼), and in HSE06 on those four points.", "definitions": "Permittivities are relative and at fixed strain, stiffnesses are at fixed field, and piezoelectric constants are the proper ones. All are those of one domain, with no part from moving walls, hopping defects or a change of phase. Axis 3 is c, from a cation to the anion that it bonds along c, and the tensors are averaged about it. d33f = e33/C33 and e31f = e31 − e33·C13/C33 are a clamped film's, kt² = e33²/(e33² + ε₀·ε33·C33), and the sound speed is the longitudinal one at open circuit. The effective polar frequency is that at which one vibration with all the Born charges' strength would give the ions' part of the permittivity. The shifts are means along axis 3, for a field or a strain along it, and linearity is tested only there. Coordinations are Hoppe's effective ones.", "known_errors": ["Mean errors of r²SCAN+rVV10 against measurements at room temperature, with marks that were set beforehand: undoped wurtzites' stiffness, 5% on 15 values (mark 10%); undoped wurtzites' piezoelectric constants, 17% on 6 values (mark 20%); undoped wurtzites' static permittivity, 8% on 5 values (mark 15%); AlScN's stiffness, 5% on 14 values (mark 10%) and 8% on 6 changes with doping (mark 50%); AlScN's piezoelectric constants e, 10% on 11 values (mark 20%) and 22% on 2 changes with doping (mark 50%); AlScN's piezoelectric constants d, 13% on 7 values (mark 30%); d33 in wurtzite alloys other than AlScN, 57% on 4 values (mark 30%), which misses; their gain in d33, 37% on 6 changes with doping (mark 50%); AlN alloys' coupling, 36% on 7 values (mark 30%) and 65% on 2 changes with doping (mark 50%), which misses; AlN alloys' sound speed, 6% on 5 values (mark 7%) and 20% on 3 changes with doping (mark 50%); AlN alloys' static permittivity, 19% on 8 values (mark 20%); wurtzites' optical permittivity, 12% on 11 values (mark 10%) and 37% on 5 changes with doping (mark 50%), which misses.", "For AlN and its alloys alone, the sizes were off by these amounts: static permittivity −35 to +15% (9 values); constants e −13 to +24% (14 values); constants d −22 to +28% (9 values); coupling −4 to +94% (7 values); stiffness −16 to +14% (19 values); optical permittivity −6 to −3% (3 values).", "Most alloys' measured values are films' or resonators', and laboratories differ by up to about half, so that error may not all be the method's. Strained films, GaN's piezoelectric constants and hosts other than AlN, GaN and ZnO weren't checked against measurements.", "Against denser k-meshes, in three alloys, the semilocal permittivities, stiffnesses and e33 moved by 0.2% at most, and the shears' e by under 2%.", "In 8 polar cells VASP, along our DFT code's patterns of shifts, differed on average by 12.6% in the ions' part of ε33, 1.2% in e33 and 0.3% in C33.", "In 12 nitride alloys, the standard deviation between two or three quasi-random arrangements was 0 to 8% in e33, 1 to 12% in d33f and 0 to 5% in ε33."], "doubts": ["Some of these results are doubtful; see the notes after them."], "phases": {"wurtzite": {"static_permittivity_33": {"r²SCAN+rVV10": 18.22, "r²SCAN": 18.47, "PBEsol": 21.01, "LDA": 20.45, "HSE06": 17.39}, "static_permittivity_11": {"r²SCAN+rVV10": 14.95, "r²SCAN": 15.19, "PBEsol": 16.76, "LDA": 16.24, "HSE06": 14.46}, "optical_permittivity_33": {"r²SCAN+rVV10": 7.01, "r²SCAN": 7.0, "PBEsol": 8.29, "LDA": 8.07, "HSE06": 6.43}, "optical_permittivity_11": {"r²SCAN+rVV10": 6.14, "r²SCAN": 6.11, "PBEsol": 6.97, "LDA": 6.8, "HSE06": 5.76}, "e33_C_per_m2": {"r²SCAN+rVV10": 0.9, "r²SCAN": 0.85, "PBEsol": 0.97, "LDA": 1.02, "HSE06": 1.03}, "e31_C_per_m2": {"r²SCAN+rVV10": -0.12, "r²SCAN": -0.05, "PBEsol": -0.23, "LDA": -0.25, "HSE06": -0.08}, "e15_C_per_m2": {"r²SCAN+rVV10": -0.11, "r²SCAN": -0.06, "PBEsol": -0.2, "LDA": -0.22, "HSE06": -0.12}, "d33_pm_per_V": {"r²SCAN+rVV10": 3.3, "r²SCAN": 3.1, "PBEsol": 4.1, "LDA": 4.2, "HSE06": 3.7}, "d31_pm_per_V": {"r²SCAN+rVV10": -1.0, "r²SCAN": -0.8, "PBEsol": -1.5, "LDA": -1.6, "HSE06": -1.0}, "d15_pm_per_V": {"r²SCAN+rVV10": -1.2, "r²SCAN": -0.7, "PBEsol": -2.4, "LDA": -2.6, "HSE06": -1.3}, "d33f_pm_per_V": {"r²SCAN+rVV10": 2.72, "r²SCAN": 2.6, "PBEsol": 3.18, "LDA": 3.2, "HSE06": 3.11}, "e31f_C_per_m2": {"r²SCAN+rVV10": -0.38, "r²SCAN": -0.3, "PBEsol": -0.53, "LDA": -0.57, "HSE06": -0.38}, "thickness_coupling_kt2_percent": {"r²SCAN+rVV10": 1.5, "r²SCAN": 1.3, "PBEsol": 1.6, "LDA": 1.8, "HSE06": 2.0}, "C33_GPa": {"r²SCAN+rVV10": 330, "r²SCAN": 326, "PBEsol": 303, "LDA": 319, "HSE06": 332}, "C11_GPa": {"r²SCAN+rVV10": 315, "r²SCAN": 312, "PBEsol": 293, "LDA": 308, "HSE06": 315}, "C12_GPa": {"r²SCAN+rVV10": 113, "r²SCAN": 110, "PBEsol": 110, "LDA": 117, "HSE06": 111}, "C13_GPa": {"r²SCAN+rVV10": 97, "r²SCAN": 95, "PBEsol": 95, "LDA": 100, "HSE06": 97}, "C44_GPa": {"r²SCAN+rVV10": 92, "r²SCAN": 92, "PBEsol": 83, "LDA": 86, "HSE06": 93}, "sound_speed_along_c_km_per_s": {"r²SCAN+rVV10": 8.95, "r²SCAN": 8.92, "PBEsol": 8.61, "LDA": 8.74, "HSE06": 8.99}, "gap_eV": {"r²SCAN+rVV10": 0.72, "r²SCAN": 0.72, "PBEsol": 0.52, "LDA": 0.53, "HSE06": 1.15}, "lattice_constants_A": {"r²SCAN+rVV10": [3.186, 5.131], "r²SCAN": [3.192, 5.139], "PBEsol": [3.193, 5.14], "LDA": [3.168, 5.101], "HSE06": [3.186, 5.122]}, "what_explains_them_in_r²SCAN+rVV10": {"c_over_a": 1.61, "mean_u": 0.3762, "least_and_most_buckling_of_a_column_A": [0.14, 0.95], "volume_per_cation_site_A3": 22.56, "density_g_per_cm3": 4.18, "by_element": {"Al": {"coordination": 4.0, "bond_A": 1.91, "bader_charge_e": 2.49, "born_charge_11_33_e": [2.72, 2.82], "shift_against_N_pm_per_MV_per_cm": 0.3, "shift_against_N_pm_per_percent_of_strain": 0.65}, "Sb": {"coordination": 3.3, "bond_A": 2.132, "bader_charge_e": 1.47, "born_charge_11_33_e": [3.09, 3.49], "shift_against_N_pm_per_MV_per_cm": 0.56, "shift_against_N_pm_per_percent_of_strain": 1.05}, "N": {"coordination": 3.7, "bond_A": 1.924, "bader_charge_e": -2.32, "born_charge_11_33_e": [-2.78, -2.93]}}, "largest_shear_stress_that_the_held_shape_leaves_GPa": 1.4, "effective_polar_frequency_11_33_per_cm": [460, 433], "ions'_part_of_the_permittivity_33": {"linear": 11.21, "between fields of ±1 MV/cm": 11.36}, "with_the_ions_clamped": {"e33_C_per_m2": -0.58, "C33_GPa": 417}, "ions'_part_of_e33_C_per_m2": {"linear": 1.47, "between strains of ±0.5%": 1.48}}}}, "changes": {"from": "AlN, stress-free", "the wurtzite phase's static permittivity along c": {"r²SCAN+rVV10": 9.07, "r²SCAN": 9.3, "PBEsol": 11.22, "LDA": 10.92, "HSE06": 8.24, "methods_agree_on_the_sign": "yes"}, "the wurtzite phase's e33, in C/m²": {"r²SCAN+rVV10": -0.61, "r²SCAN": -0.61, "PBEsol": -0.62, "LDA": -0.62, "HSE06": -0.5, "methods_agree_on_the_sign": "yes"}, "the wurtzite phase's d33 with its plane clamped, in pm/V": {"r²SCAN+rVV10": -1.2, "r²SCAN": -1.21, "PBEsol": -1.3, "LDA": -1.23, "HSE06": -0.91, "methods_agree_on_the_sign": "yes"}, "the wurtzite phase's thickness coupling kt², in %": {"r²SCAN+rVV10": -5.3, "r²SCAN": -5.1, "PBEsol": -6.0, "LDA": -6.1, "HSE06": -5.1, "methods_agree_on_the_sign": "yes"}, "the wurtzite phase's C33, in GPa": {"r²SCAN+rVV10": -54, "r²SCAN": -58, "PBEsol": -51, "LDA": -52, "HSE06": -49, "methods_agree_on_the_sign": "yes"}}, "r²SCAN+rVV10_structure_of_the_wurtzite_phase": {"cell_A": [[9.559, 0.0, 0.0], [0.0, 11.038, 0.0], [0.0, 0.0, 10.262]], "fractional_positions": {"Al": "0.0007 0.0004 0.0097; 0.1627 0.2481 0.0003; 0.0032 0.1646 0.2594; 0.1604 0.4057 0.2443; 0.9970 0.0135 0.5099; 0.1732 0.2628 0.5178; 0.9868 0.1558 0.7629; 0.1553 0.3970 0.7484; 0.0044 0.4987 0.9940; 0.1678 0.7498 0.0050; 0.0043 0.6687 0.2525; 0.1668 0.9227 0.2517; 0.0034 0.5036 0.5074; 0.1525 0.7718 0.5055; 0.0023 0.6663 0.7543; 0.1547 0.9230 0.7611; 0.3255 0.0023 0.0016; 0.4967 0.2441 0.0004; 0.3320 0.1717 0.2474; 0.4944 0.4146 0.2323; 0.5003 0.2477 0.4977; 0.3224 0.1691 0.7543; 0.3338 0.4943 0.0006; 0.5084 0.7468 0.9693; 0.5150 0.9236 0.2459; 0.5175 0.7600 0.5077; 0.4923 0.9258 0.7422; 0.8340 0.2492 0.0041; 0.6703 0.1767 0.2586; 0.6826 0.9974 0.4957; 0.8378 0.2474 0.5107; 0.6688 0.1591 0.7490; 0.8453 0.4066 0.7546; 0.6614 0.5034 0.9692; 0.8362 0.7420 0.9911; 0.8429 0.9158 0.2615; 0.6758 0.4956 0.5120; 0.8399 0.7524 0.5118; 0.6764 0.6644 0.7187; 0.8330 0.9130 0.7466", "Sb": "0.3430 0.9913 0.4967; 0.4856 0.4210 0.7343; 0.3395 0.6675 0.2721; 0.3344 0.5075 0.4889; 0.3236 0.6477 0.7330; 0.6619 0.9819 0.0108; 0.8236 0.4307 0.2568; 0.6504 0.6765 0.2402", "N": "0.0007 0.0015 0.1939; 0.1608 0.2419 0.1868; 0.0001 0.1730 0.4463; 0.1446 0.4139 0.4258; 0.9913 0.9993 0.6968; 0.1435 0.2275 0.7061; 0.9934 0.1622 0.9491; 0.1657 0.4120 0.9342; 0.0103 0.5044 0.1827; 0.1600 0.7577 0.1926; 0.0022 0.6687 0.4416; 0.1460 0.9346 0.4371; 0.0045 0.4989 0.6942; 0.1488 0.7679 0.6910; 0.0062 0.6641 0.9403; 0.1617 0.9167 0.9487; 0.3391 0.0017 0.1930; 0.5052 0.2459 0.1864; 0.3284 0.1843 0.4324; 0.5245 0.4092 0.4240; 0.3183 0.0036 0.7065; 0.5054 0.2325 0.6886; 0.3297 0.1665 0.9439; 0.4957 0.4035 0.9327; 0.3203 0.4659 0.1757; 0.5731 0.8121 0.1209; 0.3341 0.7654 0.4502; 0.5766 0.8884 0.4069; 0.2985 0.3779 0.6280; 0.4962 0.7617 0.6985; 0.3348 0.6677 0.9565; 0.4846 0.9259 0.9228; 0.6852 0.0177 0.2003; 0.8386 0.2489 0.1932; 0.6715 0.1665 0.4440; 0.8430 0.4127 0.4627; 0.6670 0.9954 0.6878; 0.8314 0.2423 0.6982; 0.6668 0.1621 0.9410; 0.8361 0.4129 0.9431; 0.5986 0.5267 0.1327; 0.8529 0.7559 0.1797; 0.6746 0.6613 0.5219; 0.8513 0.9171 0.4476; 0.6891 0.4840 0.6977; 0.8473 0.7534 0.6973; 0.6750 0.6664 0.9104; 0.8398 0.9123 0.9374"}}, "notes_on_the_results": {"doubts": ["In PBEsol and LDA the wurtzite phase's gap is under 0.6 eV, where a functional's error in the gap can weigh heavily on the responses."]}, "run_times": ["one phase's search with PET-MAD, and its r²SCAN+rVV10 relaxations in our DFT code, 2 runs (96 atoms): 373 to 418 s each on 8 vCPUs (AMD EPYC).", "r²SCAN+rVV10 relaxations and responses to fields and strains, for 1 phase, in our DFT code (96 atoms): 1,096 s on 16 vCPUs (AMD EPYC).", "the phases relaxed again in r²SCAN, in our DFT code, with steps from PET-MAD (96 atoms): 74 s on 8 vCPUs (AMD EPYC).", "r²SCAN relaxations and responses to fields and strains, for 1 phase, in our DFT code (96 atoms): 1,390 s on 16 vCPUs (Intel Xeon 6975P-C).", "the phases relaxed again in PBEsol, in our DFT code, with steps from PET-MAD (96 atoms): 337 s on 8 vCPUs (Intel Xeon).", "PBEsol relaxations and responses to fields and strains, for 1 phase, in our DFT code (96 atoms): 48 s on one H100.", "the phases relaxed again in LDA, in our DFT code, with steps from PET-MAD (96 atoms): 158 s on 8 vCPUs (Intel Xeon).", "LDA relaxations and responses to fields and strains, for 1 phase, in our DFT code (96 atoms): 39 s on one H100.", "HSE06 relaxations and responses to fields and strains, for 1 phase, in our DFT code (96 atoms): 10,039 s on 16 vCPUs (Intel Xeon 6975P-C)."]}